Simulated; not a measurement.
{"formula": "CsI", "space_group": "Pm-3m", "property": "the band gap in LAK, TASK, mTASK or HLE17, semilocal stand-ins for a hybrid", "method": {"name": "a meta-GGA made for gaps, starting from the crystal as relaxed in r²SCAN+rVV10", "program": "VASP 6.6.1", "settings": {"functional": "TASK"}, "run_in": "TASK", "in_general": "Each meta-GGA is self-consistent on the ground state's structure and magnetic order, without spin–orbit coupling. In our tests against measured gaps, mean errors for s–p semiconductors and wide-gap insulators were: TASK +0.1 and −0.5 eV, mTASK +0.4 and +0.5, LAK −0.2 and −2.4, HLE17 −0.3 and −1.7, and r²SCAN −0.6 and −2.5. All were low for oxides with empty d shells, and TASK averaged −0.7 in oxides and fluorides. VASP gives the levels, and our own scripts find the band edges. Any check in GPAW calls Libxc through a wrapper of our own for LAK and HLE17, and makes some of its PAW files afresh."}, "structure": {"cell": {"a": 4.537}, "sites": [["Cs", "1a", 0, 0, 0], ["I", "1b", 0.5, 0.5, 0.5]], "relaxed_in": "r²SCAN+rVV10", "starting_structure": "a measured one from the Crystallography Open Database"}, "values": {"band_gap_in_TASK_in_eV": 6.18, "excess_of_the_least_direct_gap_over_the_band_gap_in_TASK_in_eV": 0.07}, "notes_on_the_results": {"notes": ["Band gap in TASK, by VASP, on the structure that r²SCAN+rVV10 gave: 6.18 eV, indirect, from M to Γ. The least direct gap is 6.25 eV, at Γ.", "Band gap in r²SCAN+rVV10 itself, by our DFT code in the ground state: 4.53 eV, indirect, from M to Γ."]}, "run_times": {"this_calculation": ["VASP, TASK ground state and band-edge search (2 atoms, 5×5×5 k-mesh): 26 s on 16 vCPUs (AMD EPYC)."]}}